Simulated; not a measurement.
{"formula": "Ag2PbSnCl6", "space_group": "R3", "property": "relaxed structure and formation energy", "method": {"name": "r²SCAN+rVV10", "program": "dft"}, "notes": ["A learned potential took the relaxation's first steps, and DFT finished it. No distortion of lower symmetry was looked for, except any that an order of spins or orbitals brings, so the crystal may be unstable against one.", "The values with spin–orbit coupling rest on a further run, with no atom moved. All the others leave it out. In our tests on four compounds of Pb, formation energies lay 0.12 eV per atom below measured enthalpies on average without the coupling, and 0.03 below with it.", "The hull is built from a list of measured and predicted phases of these elements, in the same method. Most of those were relaxed by a learned potential and then loosely by DFT, which in a few left the potential's cell as it was.", "In our tests the cohesive energies of 22 transition metals missed by 0.4 eV per atom on average, and a compound carries its elements' errors in proportion.", "Without spin–orbit coupling, which lowers free atoms of Tl, Pb, Bi and Po, the cohesive energy is too high.", "A label such as Ag1 counts that element's sites, in the structure's order.", "The formation energy is relative to fcc Ag, fcc Pb, grey Sn and Cl₂ molecules.", "Our list of phases has no other structure of this formula, so none was compared.", "r²SCAN+rVV10 puts Cu's and Ag's filled d levels too high, so such a compound's gap is typically 1 to 2 eV too narrow, and can close.", "With spin–orbit coupling a gap in r²SCAN+rVV10 is usually too narrow, so it needn't be nearer the real one than the gap without."], "structure": {"cell": {"a": 7.276, "c": 17.503}, "sites": [["Ag", "3a", 0, 0, 0], ["Ag", "3a", 0, 0, 0.4956], ["Pb", "3a", 0, 0, 0.2176], ["Sn", "3a", 0, 0, 0.7142], ["Cl", "9b", 0.0288, 0.3943, 0.7775], ["Cl", "9b", 0.031, 0.7322, 0.6133]], "relaxed_in": "r²SCAN+rVV10", "before_relaxation": {"source": "a calculated one from the Alexandria database", "space_group": "R3", "cell": {"a": 7.258, "c": 18.917}, "sites": [["Ag", "3a", 0, 0, 0], ["Ag", "3a", 0, 0, 0.4948], ["Pb", "3a", 0, 0, 0.2018], ["Sn", "3a", 0, 0, 0.6985], ["Cl", "9b", 0.0243, 0.3833, 0.7709], ["Cl", "9b", 0.0276, 0.7222, 0.6058]]}}, "values": {"formation_energy_eV_per_atom": -1.027, "energy_above_hull_meV_per_atom": 47, "cohesive_energy_eV_per_atom": 3.1, "band_gap_eV": 3.34, "gap_is_direct": false, "least_direct_gap_eV": 3.37, "density_g_per_cm3": 4.68, "volume_Å3_per_atom": 26.75, "magnetic_order": "none", "formation_energy_with_spin_orbit_eV_per_atom": -0.991, "band_gap_with_spin_orbit_eV": 2.67, "least_direct_gap_with_spin_orbit_eV": 2.73, "dimensions_of_bonding": 3, "is_polar": true, "nearest_neighbours_Å": {"Ag–Cl": 2.6, "Sn–Cl": 2.72, "Pb–Cl": 2.82}, "neighbours": {"Ag1": "6 Cl (3 at 2.64 and 3 at 2.87 Å) [AgCl₆ octahedron, angles 79 to 108°]", "Ag2": "6 Cl (3 at 2.60 and 3 at 2.92 Å) [AgCl₆ octahedron, uneven bonds, angles 76 to 109°]", "Pb": "6 Cl (3 at 2.82 and 3 at 2.99 Å) [PbCl₆ octahedron, angles 78 to 107°]", "Sn": "6 Cl (3 at 2.72 and 3 at 2.98 Å) [SnCl₆ octahedron, angles 78 to 107°]", "Cl1": "2 Ag at 2.60 and 2.87 Å, 1 Pb at 2.82 Å and 1 Sn at 2.98 Å", "Cl2": "2 Ag at 2.64 and 2.92 Å, 1 Sn at 2.72 Å and 1 Pb at 2.99 Å"}, "shortest_distances_of_other_pairs_Å": {"Ag–Pb": 3.81, "Ag–Sn": 3.83}, "lowest_mixture_of_other_formulas": [{"formula": "AgCl", "space_group": "Fm-3m", "share_of_atoms": 0.4, "formation_energy_eV_per_atom": -0.673, "structure_is_from": "the Materials Project"}, {"formula": "PbCl2", "space_group": "Pnma", "share_of_atoms": 0.3, "formation_energy_eV_per_atom": -1.464, "structure_is_from": "the Materials Project"}, {"formula": "SnCl2", "space_group": "Pnma", "share_of_atoms": 0.3, "formation_energy_eV_per_atom": -1.218, "structure_is_from": "the Materials Project"}], "energy_above_that_mixture_meV_per_atom": 47}, "notes_on_the_results": {"notes": ["Through its 6 Cl, Ag1 shares a face with 1 Pb, edges with 3 Sn, and corners with 6 Ag (Ag–Cl–Ag 136°) and 3 Pb. Through its 6 Cl, Ag2 shares a face with 1 Sn, edges with 3 Pb, and corners with 6 Ag (Ag–Cl–Ag 136°) and 3 Sn. Through its 6 Cl, Pb shares a face with 1 Ag, edges with 3 Ag, and corners with 3 Ag and 6 Sn. Through its 6 Cl, Sn shares a face with 1 Ag, edges with 3 Ag, and corners with 3 Ag and 6 Pb.", "No moments survive from a start with parallel spins.", "The band gap is indirect, from Γ to a point near k = (0.37, −0.26, 0.36). The least direct gap lies at a point near k = (0, 0.28, 0.39). Here k is in the reciprocal axes of the conventional cell."], "on_the_method": {"known_error": "On compounds with a large volume per atom in our tests, it missed measured formation enthalpies by 0.06 eV per atom and volumes by 1.7% on average. Its competing phases and elements may have used any of our builds. Put on one zero, their energies agreed within 0.13 meV per atom in nine of ten, but about one magnetic run in fifty ended in another state."}}, "run_times": {"relaxation_and_ground_state": ["The learned potential PET-MAD, first guess at the structure, which DFT may not use (10 atoms): 12 s on 4 vCPUs (AMD EPYC).", "r²SCAN+rVV10 single point, 2 runs (10 atoms): 10 s (3×3×3 k-mesh) and 18 s (50 k-points, spin-polarised) on 4 vCPUs (Intel Xeon).", "r²SCAN+rVV10 relaxation, 2 runs (10 atoms): 14 s (162 k-points, 2 steps) and 18 s (50 k-points, 11 steps) on 16 vCPUs (Intel Xeon).", "r²SCAN+rVV10 single point with band energies, 3 runs (10 atoms, 50 k-points): from 22 s (bands at 15 k-points) to 30 s (bands at 41 k-points) on 4 vCPUs (Intel Xeon), summing to 75 s.", "r²SCAN+rVV10 single point with band energies (10 atoms, 50 k-points, bands at 62 k-points): 13 s on 16 vCPUs (Intel Xeon).", "r²SCAN+rVV10+SOC single point with band energies, 2 runs (10 atoms, 3×3×3 k-mesh): 10 s (with a search for the band edges over many further k-points) and 14 s (bands at 11 k-points) on 16 vCPUs (Intel Xeon).", "Together these used 26 vCPU-minutes."]}}